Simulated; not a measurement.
{"formula": "Ba6Mg5Zn", "space_group": "Cmmm", "property": "relaxed structure and formation energy", "method": {"name": "r²SCAN", "program": "dft", "known_error": "On alloys and other crystals with few anions or none in our tests, it missed measured formation enthalpies by 0.05 eV per atom and volumes by 1.5% on average. Its competing phases and elements may have used any of our builds. Put on one zero, their energies agreed within 0.13 meV per atom in nine of ten, but about one magnetic run in fifty ended in another state."}, "notes": ["A learned potential took the relaxation's first steps, and DFT finished it. No distortion of lower symmetry was looked for, except any that an order of spins or orbitals brings, so the crystal may be unstable against one.", "The hull is built from a list of measured and predicted phases of these elements, in the same method. Most of those were relaxed by a learned potential and then loosely by DFT, which in a few left the potential's cell as it was.", "The states at the Fermi level are averaged over about 0.1 eV.", "A label such as Ba1 counts that element's sites, in the structure's order.", "The formation energy is relative to bcc Ba, hcp Mg and hcp Zn.", "Our list of phases has no other structure of this formula, so none was compared."], "values": {"formation_energy_eV_per_atom": -0.061, "energy_above_hull_meV_per_atom": 37, "cohesive_energy_eV_per_atom": 1.91, "band_gap_eV": 0.0, "states_at_fermi_level_per_eV_per_atom": 0.81, "unenhanced_sommerfeld_coefficient_mJ_per_K2_per_mol_of_atoms": 1.91, "density_g_per_cm3": 3.45, "volume_Å3_per_atom": 40.52, "magnetic_order": "none", "dimensions_of_bonding": 3, "is_polar": false, "nearest_neighbours_Å": {"Ba–Zn": 3.62, "Ba–Mg": 3.67}, "neighbours": {"Ba1": "2 Zn at 3.68 Å, 6 Mg (2 at 3.81, 2 at 3.83 and 2 at 3.86 Å) and 5 Ba (1 at 4.12 and 4 at 4.23 Å)", "Ba2": "1 Zn at 3.62 Å, 7 Mg at 3.67 to 3.84 Å and 3 Ba (2 at 4.23 and 1 at 4.24 Å)", "Mg1": "8 Ba (4 at 3.69 and 4 at 3.81 Å)", "Mg2": "8 Ba (4 at 3.78, 2 at 3.84 and 2 at 3.86 Å)", "Mg3": "8 Ba (2 at 3.67, 4 at 3.72 and 2 at 3.83 Å)", "Zn": "8 Ba (4 at 3.62 and 4 at 3.68 Å) [cube]"}, "lowest_mixture_of_other_formulas": [{"formula": "BaMg2", "space_group": "P6_3/mmc", "share_of_atoms": 0.625, "formation_energy_eV_per_atom": -0.097, "structure_is_from": "the Materials Project"}, {"formula": "Ba2Zn", "space_group": "I4/mmm", "share_of_atoms": 0.25, "formation_energy_eV_per_atom": -0.149, "structure_is_from": "the Materials Project"}, {"formula": "Ba", "share_of_atoms": 0.125}], "energy_above_that_mixture_meV_per_atom": 37}, "structure": {"cell": {"a": 6.093, "b": 18.324, "c": 8.71}, "sites": [["Ba", "4k", 0, 0, 0.2634], ["Ba", "8n", 0, 0.3399, 0.2564], ["Mg", "2b", 0.5, 0, 0], ["Mg", "4i", 0, 0.1696, 0], ["Mg", "4j", 0, 0.1762, 0.5], ["Zn", "2c", 0.5, 0, 0.5]], "relaxed_in": "r²SCAN", "before_relaxation": {"source": "a calculated one from the Alexandria database", "space_group": "Cmmm", "cell": {"a": 6.118, "b": 18.386, "c": 8.628}, "sites": [["Ba", "4k", 0, 0, 0.2602], ["Ba", "8n", 0, 0.3385, 0.2547], ["Mg", "2b", 0.5, 0, 0], ["Mg", "4i", 0, 0.1688, 0], ["Mg", "4j", 0, 0.1739, 0.5], ["Zn", "2c", 0.5, 0, 0.5]]}}, "notes_on_the_results": {"notes": ["The relaxed crystal is itself among the listed phases, one from Alexandria.", "No moments survive from a start with parallel spins."]}, "run_times": {"relaxation_and_ground_state": ["The learned potential PET-MAD, first guess at the structure, which DFT may not use (12 atoms): 9 s on 4 vCPUs (AMD EPYC).", "r²SCAN single point, 3 runs (12 atoms): from 18 s (72 k-points, light settings) to 54 s (72 k-points, spin-polarised, light settings) on 4 vCPUs (AMD EPYC), summing to 2.1 min.", "r²SCAN relaxation, 2 runs (12 atoms): 14 s (72 k-points, 5 steps) and 15 s (192 k-points, 3 steps) on 16 vCPUs (AMD EPYC).", "r²SCAN single point with band energies (12 atoms, 120 k-points, bands at 102 k-points): 19 s on 16 vCPUs (AMD EPYC).", "Together these used 22 vCPU-minutes."]}}